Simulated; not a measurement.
{"formula": "VWSb", "space_group": "I4/mmm", "property": "one free layer's structure and bands, and the energy to peel it off the crystal", "method": {"name": "r²SCAN+rVV10", "program": "dft", "known_error": "Layers with moments or a Hubbard U are all but untested against measurement, and in our tests of r²SCAN+rVV10 on others its exfoliation energies lay within the wide scatter of measurements for three crystals and 35% under the one measurement for a fourth, and of gapless layers only graphene has been compared, whose work function it put 0.3 eV too low."}, "notes": ["The layer's values leave out spin–orbit coupling.", "The free layer keeps the order of spins that it has within the crystal, though the crystal as a whole is antiferromagnetic, and no other was tried.", "r²SCAN can give a metal moments that the real one lacks, so the layer's may be false, and so may the bands that it has with them.", "The layer was relaxed with about 14 Å of vacuum between its images, keeping its symmetry, and wasn't tested for distortions or unstable vibrations. Its cell is converged to about 0.3% by its stress, with any steps made between relaxations in fixed cells.", "The space group and the ground state are the bulk crystal's, as are the sizes of the errors in the later notes, though their warnings about the method hold for the layer too.", "The remaining notes are on the crystal's structure and ground state.", "r²SCAN+rVV10 can give a metal moments that are too large, or that the real one lacks, and can choose the wrong order."], "caution": "Some of these results are doubtful; see the notes after them.", "values": {"exfoliation_energy_meV_per_Å2": 34.0, "exfoliation_energy_meV_per_atom": 58, "exfoliation_energy_from_a_better_stacking_meV_per_Å2": 42.8, "layer_band_gap_eV": 0.0, "layer_states_at_fermi_level_per_eV_per_atom": 0.43, "layer_work_function_eV": 4.64, "layer_magnetic_order": "ferromagnetic", "layer_net_moment_μB_per_formula_unit": 0.83, "layer_thickness_between_outermost_nuclei_Å": 7.7, "layer_strain_when_freed_percent": 0.2, "layer_spacing_in_the_crystal_Å": 11.27, "shortest_contact_between_layers_Å": 3.58}, "structure": {"free_layer": {"layer_group_in_its_standard_setting": "p4/nmm", "cell": {"a": 3.198, "b": 3.198, "gamma": 90.0}, "columns": ["element", "x", "y", "height_Å", "moment_within_its_sphere_μB"], "atoms": [["V", 0.5, 0.5, -2.151, 0.8], ["V", 0.0, 0.0, 2.151, 0.8], ["W", 0.0, 0.0, -0.801, -0.1], ["W", 0.5, 0.5, 0.801, -0.1], ["Sb", 0.0, 0.0, -3.849, 0.01], ["Sb", 0.5, 0.5, 3.849, 0.01]], "relaxed_in": "r²SCAN+rVV10"}, "bulk_crystal": {"cell": {"a": 3.192, "c": 22.545}, "sites": [["V", "4e", 0, 0, 0.1539], ["W", "4e", 0, 0, 0.2857], ["Sb", "4e", 0, 0, 0.4206]], "relaxed_in": "r²SCAN+rVV10", "starting_structure": "a calculated one from the Alexandria database"}}, "ground_state": {"method": "r²SCAN+rVV10", "program": "dft", "energy_above_hull_meV_per_atom": 147, "magnetic_order": "antiferromagnetic"}, "notes_on_the_results": {"notes": ["By an estimate from runs of rigid layers, the crystal would gain 8.9 meV/Å² by sliding its layers to another stacking.", "The shortest contact between the crystal's layers is Sb–Sb, which may be partly a chemical bond, unlike those in the van der Waals crystals of our tests."]}, "run_times": {"this_property": ["r²SCAN+rVV10 single point, 12 runs (12 atoms, 867 k-points, spin-polarised): 19 s to 3.3 min each on 16 vCPUs, summing to 21 min.", "r²SCAN+rVV10 single point, 2 runs (6 atoms, 289 k-points, spin-polarised, cell with vacuum): 21 to 23 s each on 4 vCPUs (AMD EPYC).", "r²SCAN+rVV10 relaxation in a fixed cell, 3 runs (6 atoms, 289 k-points, spin-polarised, cell with vacuum): from 11 s (3 steps) to 13 s (4 steps) on 16 vCPUs (AMD EPYC), summing to 36 s.", "r²SCAN+rVV10 single point with band energies (6 atoms, 289 k-points, bands at 120 k-points, spin-polarised, cell with vacuum): 22 s on 16 vCPUs (Intel Xeon).", "Together these used 6.0 vCPU-hours."]}}